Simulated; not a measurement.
{"formula": "C18H26N2O14S2", "space_group": "P-1", "property": "relaxed structure and formation energy", "method": {"name": "r²SCAN+rVV10", "program": "dft", "known_error": "On molecular and organic crystals with hydrogen in our tests, none with a Hubbard U, it put 14 formation energies 0.1 eV per atom below their measured enthalpies, and made volumes 5% too small, on average. Its competing phases and elements may have used any of our builds. Put on one zero, their energies agreed within 0.13 meV per atom in nine of ten, but about one magnetic run in fifty ended in another state."}, "notes": ["The hull is built from a list of measured and predicted phases of these elements, in the same method. Most of those were relaxed by a learned potential and then loosely by DFT, which in a few left the potential's cell as it was.", "The formation energy leaves out zero-point energy, which matters with so much hydrogen, and in our tests those of compounds rich in N–H bonds lay 0.06 to 0.19 eV per atom below their measured enthalpies.", "The cohesive energy is relative to free atoms, and not to free molecules.", "An organic compound can lie far above the hull and still keep, since its bonds change only over high barriers.", "The groups are judged by their atoms' distances, and leave out bonds to metals.", "A label such as C1 counts that element's sites, in the structure's order.", "The formation energy is relative to graphite, H₂ molecules, O₂ molecules, N₂ molecules and orthorhombic S₈.", "Our list of phases has no other structure of this formula, so none was compared.", "In a crystal of molecules, the gap in r²SCAN+rVV10 was typically 35 to 45% narrower than by G₀W₀ in our tests."], "structure": {"cell": {"a": 6.746, "b": 6.999, "c": 12.548, "alpha": 97.59, "beta": 93.62, "gamma": 109.96}, "sites": [["C", "2i", 0.0606, 0.3573, 0.0562], ["C", "2i", 0.0746, 0.7552, 0.4948], ["C", "2i", 0.0805, 0.1352, 0.3142], ["C", "2i", 0.0868, 0.7149, 0.0482], ["C", "2i", 0.138, 0.9152, 0.6818], ["C", "2i", 0.1462, 0.2996, 0.501], ["C", "2i", 0.1563, 0.7028, 0.3936], ["C", "2i", 0.2141, 0.8603, 0.5873], ["C", "2i", 0.2217, 0.2434, 0.4047], ["H", "2i", 0.0258, 0.6448, 0.8731], ["H", "2i", 0, 0.7173, 0.1184], ["H", "2i", 0.1398, 0.0907, 0.2402], ["H", "2i", 0.1569, 0.2612, 0.0609], ["H", "2i", 0.2005, 0.8687, 0.048], ["H", "2i", 0.1997, 0.4218, 0.6468], ["H", "2i", 0.3036, 0.5801, 0.996], ["H", "2i", 0.307, 0.6236, 0.1305], ["H", "2i", 0.3826, 0.8992, 0.5837], ["H", "2i", 0.3916, 0.2893, 0.4029], ["H", "2i", 0.4198, 0.727, 0.334], ["H", "2i", 0.4146, 0.4848, 0.8407], ["H", "2i", 0.4493, 0.7227, 0.8563], ["O", "2i", 0.0413, 0.6195, 0.3074], ["O", "2i", 0.2117, 0.0531, 0.8889], ["O", "2i", 0.2849, 0.4069, 0.5868], ["O", "2i", 0.3639, 0.754, 0.4037], ["O", "2i", 0.4452, 0.6082, 0.8945], ["O", "2i", 0.4389, 0.2586, 0.7715], ["O", "2i", 0.4778, 0.9403, 0.8004], ["N", "2i", 0.2063, 0.5733, 0.0594], ["S", "2i", 0.3256, 0.047, 0.7953]], "relaxed_in": "r²SCAN+rVV10", "before_relaxation": {"source": "a measured one from the Crystallography Open Database", "space_group": "P-1", "cell": {"a": 6.898, "b": 7.201, "c": 12.8, "alpha": 100.28, "beta": 93.08, "gamma": 111.46}, "sites": [["C", "2i", 0.064, 0.3678, 0.0535], ["C", "2i", 0.0762, 0.7527, 0.4889], ["C", "2i", 0.08, 0.147, 0.3227], ["C", "2i", 0.0938, 0.7154, 0.0458], ["C", "2i", 0.1351, 0.9039, 0.6766], ["C", "2i", 0.1405, 0.3012, 0.5094], ["C", "2i", 0.1591, 0.706, 0.3893], ["C", "2i", 0.2111, 0.8535, 0.5837], ["C", "2i", 0.2156, 0.2501, 0.4149], ["H", "2i", 0.0083, 0.6324, 0.8836], ["H", "2i", 0.0224, 0.7265, 0.1085], ["H", "2i", 0.1315, 0.1112, 0.2597], ["H", "2i", 0.1435, 0.2816, 0.056], ["H", "2i", 0.1926, 0.8507, 0.0437], ["H", "2i", 0.2159, 0.4232, 0.6484], ["H", "2i", 0.279, 0.577, 0.9952], ["H", "2i", 0.302, 0.629, 0.1142], ["H", "2i", 0.3548, 0.887, 0.584], ["H", "2i", 0.3594, 0.2859, 0.414], ["H", "2i", 0.4029, 0.7325, 0.3436], ["H", "2i", 0.408, 0.481, 0.8437], ["H", "2i", 0.437, 0.692, 0.8551], ["O", "2i", 0.051, 0.6251, 0.3026], ["O", "2i", 0.1975, 0.0442, 0.8812], ["O", "2i", 0.2792, 0.4051, 0.5976], ["O", "2i", 0.364, 0.7596, 0.4017], ["O", "2i", 0.4335, 0.5949, 0.8853], ["O", "2i", 0.4433, 0.2342, 0.7755], ["O", "2i", 0.4495, 0.919, 0.801], ["N", "2i", 0.2087, 0.5786, 0.0535], ["S", "2i", 0.3157, 0.0313, 0.7936]]}}, "values": {"formation_energy_eV_per_atom": -0.57, "energy_above_hull_meV_per_atom": 155, "cohesive_energy_eV_per_atom": 4.68, "band_gap_eV": 3.3, "gap_is_direct": false, "least_direct_gap_eV": 3.36, "density_g_per_cm3": 1.69, "volume_Å3_per_atom": 8.84, "magnetic_order": "none", "covalent_groups_of_non_metals_per_formula_unit": {"C4H12N2": 1, "C7H5O6S": 2, "H2O": 2}, "dimensions_of_bonding": 0, "is_polar": false, "nearest_neighbours_Å": {"H–O": 0.98, "H–N": 1.03, "C–H": 1.08, "C–O": 1.24, "C–C": 1.38, "O–S": 1.45}, "neighbours": {"C1 and C4": "2 H at 1.09 Å (109 to 110° apart), 1 N at 1.49 Å and 1 C at 1.51 Å (N–C–C 110°)", "C2": "3 C (1 at 1.39, 1 at 1.41 and 1 at 1.47 Å)", "C3, C8 and C9": "1 H at 1.08 Å and 2 C at 1.38 to 1.40 Å (C–C–C 120°)", "C5": "2 C at 1.38 and 1.40 Å (120° apart) and 1 S at 1.76 Å", "C6": "1 O at 1.33 Å and 2 C at 1.40 and 1.41 Å", "C7": "2 O at 1.24 and 1.31 Å (123° apart) and 1 C at 1.47 Å", "H1, H2, H3, H4, H5, H9 and H10": "1 C at 1.08 to 1.09 Å", "H6, H11 and H13": "1 O at 0.98 to 1.00 Å, facing 1 O at 1.67 to 1.72 Å (O–H···O 150 to 174°)", "H7": "1 N at 1.06 Å, facing 1 O at 1.63 Å (N–H···O 174°)", "H8": "1 N at 1.03 Å, facing 1 O at 1.91 Å (N–H···O 161°)", "H12": "1 O at 0.98 Å, facing 1 O at 1.77 Å (O–H···O 159°)", "O1": "1 C at 1.24 Å", "O2, O6 and O7": "1 S at 1.45 to 1.50 Å", "O3 and O4": "1 H at 0.99 to 1.00 Å and 1 C at 1.31 to 1.33 Å", "O5": "2 H at 0.98 Å (108° apart)", "N": "2 H at 1.03 and 1.06 Å (106° apart) and 2 C at 1.49 Å (C–N–C 112°)", "S": "3 O (1 at 1.45, 1 at 1.46 and 1 at 1.50 Å) and 1 C at 1.76 Å"}, "lowest_mixture_of_other_formulas": [{"formula": "H2O", "space_group": "R-3", "share_of_atoms": 0.387, "formation_energy_eV_per_atom": -1.067, "structure_is_from": "the Materials Project"}, {"formula": "NH4HCO3", "space_group": "Pccn", "share_of_atoms": 0.323, "formation_energy_eV_per_atom": -0.965, "structure_is_from": "the Materials Project"}, {"formula": "C", "share_of_atoms": 0.258}, {"formula": "S", "share_of_atoms": 0.032}], "energy_above_that_mixture_meV_per_atom": 155}, "measured": ["Measured at 294 K: a = 6.898 Å, b = 7.201 Å, c = 12.800 Å, α = 100.28°, β = 93.08° and γ = 111.46° (Acta Crystallographica E, 2007; COD 2216786). The relaxed volume is 5.0% smaller. In the measured cell, the relaxed fractional coordinates put every atom but H within 0.21 Å of its measured place, and every H within 0.29 Å. A measured place of H is often rough, above all where it was found with X-rays, which hardly see H and put it too near the atom that it is bonded to."], "notes_on_the_results": {"notes": ["DFT reaches this structure both by itself and after a learned potential has taken the relaxation's first steps. No distortion of lower symmetry was looked for, except any that an order of spins or orbitals brings, so the crystal may be unstable against one.", "Its volume ends 5% smaller than in the measured structure from which it began. The calculation leaves out thermal and zero-point expansion.", "The strongest bonds, judged by their lengths, form separate C₇H₅O₆S, C₄H₁₂N₂ and H₂O groups, and the shortest contact between those is H–O at 1.63 Å. Between atoms other than H it is O–O at 2.65 Å.", "No moments survive from a start with parallel spins.", "The band gap is indirect, from the zone-boundary point k = (0.5, 0, −0.5) to the zone-boundary point k = (0, 0.5, −0.5). The least direct gap lies at a point near k = (0.22, 0.25, −0.5). Here k is in the reciprocal axes of the conventional cell."]}, "run_times": {"relaxation_and_ground_state": ["The learned potential PET-MAD, first guess at the structure, which DFT may not use (62 atoms): 58 s on 4 vCPUs (AMD EPYC).", "r²SCAN+rVV10 single point, 2 runs (62 atoms, 18 k-points, spin-polarised): 18 to 24 s each on 16 vCPUs (Intel Xeon).", "r²SCAN+rVV10 relaxation, 5 runs (62 atoms): from 9 s (18 k-points, 2 steps) to 39 s (18 k-points, 14 steps) on 16 vCPUs (AMD EPYC), summing to 94 s.", "r²SCAN+rVV10 single point with band energies, 2 runs (62 atoms, 18 k-points): 13 s (bands at 44 k-points) and 36 s (bands at 90 k-points) on 16 vCPUs.", "Together these used 53 vCPU-minutes."]}}